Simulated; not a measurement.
{"formula": "Sr2ScZrO6", "space_group": "C2/m", "property": "magnetic ordering temperature, exchange couplings and magnons", "method": {"name": "r²SCAN linear response, with a classical Monte Carlo", "program": "The DFT code and UppASD 6.0.2"}, "notes": ["These values belong to the calculated collinear order, which may well not be the real one, and another order would have others.", "The spins are turned slightly, with all the electrons free to relax, and the energy is mapped on E = −Σ J e·e over pairs of unit vectors, so a positive J favours parallel spins.", "The Curie–Weiss temperature is much rougher than an ordering temperature, and can have the wrong sign where couplings compete.", "A coupling's neighbours are the number of such pairs that an atom of its first site has, on average.", "An element's sites are numbered as they come in the structure.", "The remaining notes are on the crystal's structure and ground state.", "r²SCAN can give a metal moments that are too large, or that the real one lacks, and can choose the wrong order."], "caution": "Some of these results are doubtful; see the notes after them.", "structure": {"cell": {"a": 10.032, "b": 5.801, "c": 5.831, "beta": 125.38}, "sites": [["Sr", "4i", 0.2504, 0, 0.7594], ["Sc", "2a", 0, 0, 0], ["Zr", "2d", 0, 0.5, 0.5], ["O", "4i", 0.2504, 0, 0.327], ["O", "8j", 0.0416, 0.2502, 0.7912]], "relaxed_in": "r²SCAN", "starting_structure": "a calculated one from the Alexandria database"}, "values": {"curie_temperature_K": 127, "mean_field_temperature_K": 164, "curie_weiss_temperature_K": 164, "model_keeps_the_order": true, "magnon_bandwidth_meV": 750, "spin_wave_stiffness_meV_Å2": 931, "exchange_stiffness_pJ_per_m": 2.7, "mean_spins_with_what_they_induce_μB": {"O1": 0.18, "O2": 0.16}, "chief_couplings": [{"pair": "O2–O2", "distance_Å": 2.9, "neighbours": 2, "J_meV": 4.57}, {"pair": "O2–O2", "distance_Å": 2.99, "neighbours": 2, "J_meV": 3.28}, {"pair": "O2–O2", "distance_Å": 3.41, "neighbours": 1, "J_meV": 0.6}, {"pair": "O2–O2", "distance_Å": 4.17, "neighbours": 4, "J_meV": {"from": 1.06, "to": 2.62}}, {"pair": "O2–O2", "distance_Å": 5.8, "neighbours": 6, "J_meV": 1.55}, {"pair": "O2–O2", "distance_Å": 5.8, "neighbours": 4, "J_meV": -0.03}, {"pair": "O1–O2", "distance_Å": 2.94, "neighbours": 4, "J_meV": 4.27}, {"pair": "O1–O2", "distance_Å": 2.97, "neighbours": 4, "J_meV": 4.32}, {"pair": "O1–O1", "distance_Å": 3.54, "neighbours": 2, "J_meV": 0.83}, {"pair": "O1–O1", "distance_Å": 4.18, "neighbours": 1, "J_meV": 2.88}]}, "ground_state": {"method": "r²SCAN", "program": "dft", "energy_above_hull_meV_per_atom": 87, "magnetic_order": "ferromagnetic"}, "notes_on_the_results": {"notes": ["No d or f shell in it has a moment of over 0.25 μB, so the model takes the atoms with the largest moments for its spins. Such moments needn't act as rigid spins, so its temperatures may be far off.", "An oxide or a halide without a gap is often a false metal, whose couplings can be far from the real crystal's.", "In this calculation it is a metal.", "All of one atom's couplings add up to: O1 +43.5, O2 +41.8 meV. The model fades them out between 12 and 24 Å, and each sum is of the faded ones, though the chief couplings are given whole.", "In the model this order is stable against every small turn, so no spiral, canting or other order lies lower.", "Moments this small change their size as they turn, which the model leaves out, so the temperatures may be wrong by a factor of two or more. Couplings that oppose this order cancel 31% of those that favour it. The Monte Carlo's figure is sensitive to errors in that share.", "The magnons are from linear spin-wave theory without anisotropy. The higher magnons would be broadened by the electrons' spin flips. The model holds these small moments at a fixed size, so its magnons may be far off.", "The response is on a k-mesh of 729 points, with a smearing of 0.1 eV.", "A metal's distant couplings converge slowly. In our test on 142 metals of up to 16 atoms, by the force theorem, a k-mesh 1.5 times as fine, with the couplings faded out by 36 Å, changed the mean-field temperature by a median 1%. It changed those stiffnesses and magnon speeds that we would give as values by a median 3%, and one in ten by over 14%, and it reversed the order's stability against small turns in 9 of the metals.", "The remaining notes are on the crystal's structure and ground state.", "The crystal's carriers and moments are those of holes in its anions' p bands. A functional without exact exchange spreads such holes too far, and so can a hybrid on the same symmetric structure. A real crystal would probably trap them, on single anions or in bonds between two, and not be a magnetic metal."]}, "run_times": {"this_property": ["r²SCAN single point (10 atoms, 5×5×5 k-mesh, spin-polarised, light settings): 15 s on 4 vCPUs (Intel Xeon).", "r²SCAN single point with exchange couplings (10 atoms, 9×9×9 k-mesh, spin-polarised): 5.7 min on 8 vCPUs (Intel Xeon).", "UppASD, classical Heisenberg Monte Carlo temperature scan with the model's ground state and spin waves (6 spins and 7,583 couplings per cell, supercells of some thousands of spins): 4.5 min on 4 vCPUs (AMD EPYC).", "Together these used 65 vCPU-minutes."]}}